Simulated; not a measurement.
{"formula": "BeH2", "space_group": "Ibam", "property": "Seebeck coefficient against doping and temperature", "of": {"carriers": "electrons"}, "method": {"name": "Boltzmann equation at a constant relaxation time, on r²SCAN's bands with spin–orbit coupling", "program": "Our DFT code and BoltzTraP2 26.3.1", "known_error": "In our only tests with gaps over 1 eV in r²SCAN, on three oxides and TiCoSb, whose gaps reach 2.2 eV, it fell short of all 14 measured coefficients, typically by a third."}, "notes": ["BoltzTraP2 interpolated the bands from 263 k-points that symmetry leaves distinct, and misses further points near the edges by about 1 meV.", "Each mass is that of one parabolic band with as many electrons and the same conductivity or Seebeck coefficient.", "The values without an axis are for grains of all orientations side by side.", "While one sign of carrier conducts, the coefficient depends on how the relaxation time changes with energy, and not on its length. The second set of values has scattering in proportion to the density of states, which in doped crystals missed measurements by more, nearly always falling short, and sometimes had the wrong sign.", "Doping only moves the Fermi level in the static crystal's bands, which is crude at 10²¹ per cm³. Phonon drag and polarons are left out, and whether the crystal can be so doped or so heated isn't calculated.", "The remaining notes are on the crystal's structure and ground state.", "The gap in r²SCAN is typically 20 to 30% too narrow, by our tests."], "caution": "The crystal's structure or ground state is in some doubt; see the notes after the results.", "values": {"net_doping_per_cm3": [1e+18, 1e+19, 1e+20, 1e+21], "seebeck_coefficient_microvolt_per_K": {"300 K": [-463, -268, -103, -45], "600 K": [-557, -360, -177, -83], "900 K": [-624, -427, -240, -117]}, "seebeck_coefficient_with_scattering_by_density_of_states_microvolt_per_K": {"300 K": [-413, -222, -71, 11], "600 K": [-503, -307, -127, -1], "900 K": [-553, -356, -167, -20]}, "seebeck_coefficient_by_axis_microvolt_per_K": {"a": {"300 K": [-464, -269, -103, -34], "600 K": [-557, -360, -176, -66], "900 K": [-618, -420, -231, -96]}, "b": {"300 K": [-462, -267, -101, -76], "600 K": [-560, -363, -183, -123], "900 K": [-648, -451, -269, -159]}, "c": {"300 K": [-460, -266, -100, -68], "600 K": [-556, -359, -178, -116], "900 K": [-639, -442, -259, -152]}}, "conductivity_over_relaxation_time_1e18_per_ohm_m_s": {"300 K": [0.051, 0.51, 5.0, 46], "600 K": [0.05, 0.5, 5.0, 45], "900 K": [0.049, 0.49, 4.8, 43]}, "conductivity_over_relaxation_time_by_axis_1e18_per_ohm_m_s": {"a": {"300 K": [0.11, 1.1, 11, 97], "600 K": [0.11, 1.1, 11, 92], "900 K": [0.11, 1.1, 11, 85]}, "b": {"300 K": [0.018, 0.18, 1.8, 21], "600 K": [0.018, 0.18, 1.8, 22], "900 K": [0.018, 0.18, 1.8, 22]}, "c": {"300 K": [0.021, 0.21, 2.0, 21], "600 K": [0.02, 0.2, 2.0, 22], "900 K": [0.02, 0.2, 2.0, 22]}}, "fermi_level_above_the_conduction_band_bottom_eV": {"300 K": [-0.07, -0.01, 0.09, 0.38], "600 K": [-0.2, -0.08, 0.07, 0.36], "900 K": [-0.36, -0.18, 0.02, 0.33]}, "conductivity_mass_in_electron_masses": {"300 K": [0.55, 0.55, 0.56, 0.61], "600 K": [0.56, 0.56, 0.57, 0.62], "900 K": [0.58, 0.58, 0.59, 0.65]}, "seebeck_mass_in_electron_masses": {"300 K": [0.79, 0.79, 0.8, 1.5], "600 K": [0.82, 0.82, 0.85, 1.5], "900 K": [0.92, 0.92, 0.97, 1.5]}, "highest_power_factor_over_relaxation_time_1e10_W_per_m_K2_s": {"300 K": 9.4, "600 K": 31, "900 K": 59}, "doping_at_that_power_factor_per_cm3": {"300 K": 1e+21, "600 K": 1e+21, "900 K": 1e+21}, "seebeck_coefficient_at_that_power_factor_microvolt_per_K": {"300 K": -45, "600 K": -83, "900 K": -117}, "with_a_coefficient_of_at_least_100_microvolt_per_K": {"highest_power_factor_over_relaxation_time_1e10_W_per_m_K2_s": {"300 K": 5.4, "600 K": 20}, "doping_at_that_power_factor_per_cm3": {"300 K": 7e+19, "600 K": 4e+20}, "seebeck_coefficient_at_that_power_factor_microvolt_per_K": {"300 K": -128, "600 K": -101}}, "gap_of_these_bands_eV": 6.0}, "structure": {"cell": {"a": 4.102, "b": 8.953, "c": 7.635}, "sites": [["Be", "4a", 0, 0, 0.25], ["Be", "8j", 0.1225, 0.1681, 0], ["H", "8j", 0.2228, 0.8109, 0], ["H", "16k", 0.2252, 0.0883, 0.1518]], "relaxed_in": "r²SCAN", "starting_structure": "a measured one from the Crystallography Open Database"}, "ground_state": {"method": "r²SCAN", "program": "our DFT code", "energy_above_hull_meV_per_atom": 0, "magnetic_order": "none"}, "notes_on_the_results": {"notes": ["The bands have a gap of 6.00 eV, against a gap of 6.00 eV without spin–orbit coupling.", "Within 0.3 eV of their bottom, the conduction bands have minima at the zone-boundary point k = (0, 1, 0) (one valley). Here k is in the reciprocal axes of the conventional cell. Valleys with a barrier of under 15 meV between them count as one.", "The highest power factor is sought among the dopings of 10¹⁷ to 10²¹ per cm³ that give the coefficient the carriers' own sign, and leave the Fermi level within 0.5 eV of the gap. At 300, 600 and 900 K it is still rising at one of those limits. At 300 and 600 K its coefficient is under 100 μV/K in size, so the carriers' own conduction of heat would leave a poor thermoelectric.", "The remaining notes are on the crystal's structure and ground state.", "Only estimates put some other structures of this formula higher, so one may still be lower. They rest partly on a stored DFT result in ABINIT's r²SCAN, shifted by a fit to the scale of our DFT code's r²SCAN, and partly on a structure that a learned potential relaxed, and DFT didn't."]}, "run_times": {"this_property": ["Our DFT code, r²SCAN+SOC single point with band energies, 3 runs (18 atoms, 81 k-points): from 6 s (bands at 99 k-points) to 14 s (bands at 54 k-points) on 16 vCPUs, summing to 28 s.", "BoltzTraP2, band interpolation and Boltzmann transport (18 atoms, 10 bands, 263 irreducible k-points): 6 s on 4 vCPUs (AMD EPYC).", "BoltzTraP2, band interpolation and search for valleys (18 atoms, 10 bands, 263 irreducible k-points): 4 s on 4 vCPUs (AMD EPYC).", "Together these used 8.1 vCPU-minutes."]}}